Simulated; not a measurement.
{"material": "amorphous Al₀.₅Hf₀.₅O₁.₂₇N₀.₃₂ on Si", "family": "amorphous insulators on silicon, germanium and other cubic channels", "design": {"channel": "Si", "host": "Hf", "guest": "Al", "share": 0.5, "nitrogen": 0.2}, "what": "one periodic stack of amorphous Al₀.₅Hf₀.₅O₁.₂₇N₀.₃₂ and Si(001), with two interfaces", "formula": "Al24Hf24N18O73Si88", "method": "A stack is periodic, with two abrupt interfaces on Si(001), and has no native oxide, interlayer, hydrogen or fixed charge. The insulator has just enough extra anions to take the electrons of the faces' cut bonds. The insulator was melted and quenched between the faces by the learned potential PET-MAD, with every mass set to 25 u, under restraints that keep the channel whole, its back bonds free of anions, the anions apart and the film unpolarised. Then r²SCAN relaxed it for up to about eight steps at one k-point, with the channel's inner planes held, and lined up the two sides by the potentials at their atoms. The insulator's edges are medians over 6 cells of the glass alone, which PET-MAD quenched and r²SCAN relaxed. They are from PBE0 with 1/ε∞ of exact exchange, in one snapshot of PET-MAD's zero-point and 300 K vibrations. The channel's edges are HSE06's at r²SCAN's lattice, with the valence edge raised as spin–orbit coupling raises r²SCAN's. The code is our DFT code, but for the channel's lattice and spin–orbit shift and the glass's ε∞, which are VASP's.", "check_against_measurements": {"summary": "This method failed its check, against internal photoemission from one group on 12 channels and photoemission from seven groups on silicon. Between channels, a change in the insulator's conduction edge over the channel's valence edge was 0.68 eV off (root mean square), where 0.5 was allowed and predicting no change gives 0.70. A change of insulator was 0.69 eV off for electrons, against 0.64, and 0.87 for holes, against 0.92. Without silica, both were about twice as far off as predicting no change. Against internal photoemission, the conduction edges of insulators other than silica lay 0.5 eV too low on silicon, on average, and 0.5 eV too high on germanium. Barriers for holes were 0.7 eV too high on average, and Al₂O₃'s and HfO₂'s on silicon 0.9 to 2.3 eV too high. Nine of the alloy channels weren't compared, SiGe among them. The channel's gap, which the barrier for electrons subtracts, is unchecked, as are the density, the permittivity and the bonds.", "properties": {}}, "caveats": ["The potential feels no long-range field, and it sets where the ions near the interface end up, and so the interface's dipole. Melting eight pairs again in r²SCAN moved their mean barriers by up to 0.7 eV, and the standard errors leave that out.", "A stack has a gap if r²SCAN gives it over 0.3 eV at its one k-point. The others are averaged in, and the mean is unsound if they are the majority.", "By our own rule, a cell is partly crystallised if its cations' strongest Bragg peak is over half a perfect crystal's. Glassy ones have 0.15 to 0.4 of it, and some lie between.", "The hybrid's gaps of these glasses can miss those of real films by about 2 eV either way. Silica's is 9.9 eV against a measured 8.9 (Afanas'ev and Stesmans, 2000)."], "against_photoemission": "This very pair wasn't compared. In the check's Al₂Hf₂O₇ on Si, the insulator's conduction edge over the channel's valence edge is 0.76 eV below one group's measured value, and the barrier for holes is 1.77 eV above one group's measured value. Nitrogen moves the valence edge, and this design may miss by another amount.", "this_stack": {"electron_barrier_ev": 1.43, "hole_barrier_ev": 2.964, "r2scan_gap_at_one_k_point_ev": 0.24}, "mean_of_all_stacks": {"electron_barrier_ev": 1.134, "hole_barrier_ev": 3.261, "percent_with_a_gap": 80.0}, "partly_crystallised": false, "strongest_bragg_peak_of_the_cations": 0.305, "mean_atom_of_the_channel_faces": {"bonds_to_insulator_anions": 1.938, "bonds_to_insulator_cations": 0.062, "bonds_along_the_face": 0.0, "share_with_under_four_bonds": 0.125}, "largest_force_left_ev_angstrom": 0.192, "quench_ps": 13.8, "structure_from_learned_potential": {"lattice_angstrom": [[10.88, 0.0, 0.0], [0.0, 10.88, 0.0], [0.0, 0.0, 29.675]], "sites_fractional": [["Si", 0.9981, 0.0226, 0.4546], ["Si", 0.2067, 0.2212, 0.462], ["Si", 0.9637, 0.4734, 0.4572], ["Si", 0.2506, 0.7521, 0.4619], ["Si", 0.4674, 0.9765, 0.4703], ["Si", 0.7678, 0.268, 0.4594], ["Si", 0.5069, 0.5031, 0.4575], ["Si", 0.7247, 0.7106, 0.465], ["Si", 0.1139, 0.3681, 0.4135], ["Si", 0.3652, 0.1186, 0.4194], ["Si", 0.1126, 0.8674, 0.4157], ["Si", 0.3686, 0.6218, 0.4135], ["Si", 0.6227, 0.3691, 0.4129], ["Si", 0.8682, 0.1328, 0.4082], ["Si", 0.6182, 0.8705, 0.4222], ["Si", 0.8572, 0.613, 0.412], ["Si", 0.9986, 0.2495, 0.3641], ["Si", 0.2449, 0.9946, 0.3694], ["Si", 0.9909, 0.7432, 0.3686], ["Si", 0.2449, 0.4944, 0.3683], ["Si", 0.4923, 0.2422, 0.3697], ["Si", 0.7419, 0.9933, 0.3696], ["Si", 0.4985, 0.7505, 0.3694], ["Si", 0.7408, 0.4924, 0.3647], ["Si", 0.125, 0.125, 0.3208], ["Si", 0.375, 0.375, 0.3208], ["Si", 0.125, 0.625, 0.3208], ["Si", 0.375, 0.875, 0.3208], ["Si", 0.625, 0.125, 0.3208], ["Si", 0.875, 0.375, 0.3208], ["Si", 0.625, 0.625, 0.3208], ["Si", 0.875, 0.875, 0.3208], ["Si", 0.0, 0.0, 0.275], ["Si", 0.25, 0.25, 0.275], ["Si", 0.0, 0.5, 0.275], ["Si", 0.25, 0.75, 0.275], ["Si", 0.5, 0.0, 0.275], ["Si", 0.75, 0.25, 0.275], ["Si", 0.5, 0.5, 0.275], ["Si", 0.75, 0.75, 0.275], ["Si", 0.125, 0.375, 0.2291], ["Si", 0.375, 0.125, 0.2291], ["Si", 0.125, 0.875, 0.2291], ["Si", 0.375, 0.625, 0.2291], ["Si", 0.625, 0.375, 0.2291], ["Si", 0.875, 0.125, 0.2291], ["Si", 0.625, 0.875, 0.2291], ["Si", 0.875, 0.625, 0.2291], ["Si", 0.0, 0.25, 0.1833], ["Si", 0.25, 0.0, 0.1833], ["Si", 0.0, 0.75, 0.1833], ["Si", 0.25, 0.5, 0.1833], ["Si", 0.5, 0.25, 0.1833], ["Si", 0.75, 0.0, 0.1833], ["Si", 0.5, 0.75, 0.1833], ["Si", 0.75, 0.5, 0.1833], ["Si", 0.125, 0.125, 0.1375], ["Si", 0.375, 0.375, 0.1375], ["Si", 0.125, 0.625, 0.1375], ["Si", 0.375, 0.875, 0.1375], ["Si", 0.625, 0.125, 0.1375], ["Si", 0.875, 0.375, 0.1375], ["Si", 0.625, 0.625, 0.1375], ["Si", 0.875, 0.875, 0.1375], ["Si", 0.002, 0.0039, 0.088], ["Si", 0.2527, 0.2478, 0.0914], ["Si", 0.0004, 0.5026, 0.0935], ["Si", 0.2508, 0.7508, 0.0927], ["Si", 0.507, 0.9925, 0.0949], ["Si", 0.7516, 0.2526, 0.0893], ["Si", 0.5053, 0.502, 0.0877], ["Si", 0.7507, 0.749, 0.09], ["Si", 0.1229, 0.3778, 0.0481], ["Si", 0.3936, 0.1227, 0.0514], ["Si", 0.143, 0.8832, 0.0451], ["Si", 0.376, 0.6352, 0.0448], ["Si", 0.6425, 0.3857, 0.0393], ["Si", 0.8759, 0.1319, 0.0401], ["Si", 0.6279, 0.8791, 0.0461], ["Si", 0.8869, 0.631, 0.0456], ["Si", 0.9735, 0.2989, 0.9986], ["Si", 0.2956, 0.9898, 0.0001], ["Si", 0.0275, 0.7495, 0.0005], ["Si", 0.2219, 0.5249, 0.0021], ["Si", 0.5242, 0.2334, 0.0029], ["Si", 0.7218, 0.0237, 0.9975], ["Si", 0.4558, 0.7554, 0.9827], ["Si", 0.8202, 0.4738, 0.9962], ["Hf", 0.5159, 0.3211, 0.6298], ["N", 0.9085, 0.1776, 0.5677], ["O", 0.7666, 0.9556, 0.9525], ["O", 0.4873, 0.9266, 0.817], ["O", 0.0843, 0.9753, 0.644], ["O", 0.8191, 0.4123, 0.7634], ["N", 0.5707, 0.5066, 0.5996], ["O", 0.0898, 0.9414, 0.8839], ["Al", 0.1441, 0.6185, 0.7013], ["O", 0.7227, 0.0296, 0.7555], ["Hf", 0.9341, 0.5867, 0.8927], ["Hf", 0.259, 0.252, 0.942], ["N", 0.4346, 0.9405, 0.614], ["Hf", 0.2941, 0.598, 0.8996], ["O", 0.2838, 0.4883, 0.5771], ["Hf", 0.7453, 0.5203, 0.6373], ["O", 0.3991, 0.4739, 0.861], ["O", 0.8376, 0.1292, 0.6872], ["N", 0.3832, 0.6665, 0.6586], ["N", 0.9108, 0.4143, 0.8637], ["O", 0.8112, 0.7459, 0.8932], ["O", 0.4465, 0.4196, 0.7485], ["Hf", 0.6456, 0.1153, 0.6957], ["Hf", 0.6034, 0.1026, 0.8045], ["O", 0.5982, 0.61, 0.8821], ["Al", 0.9338, 0.7189, 0.7049], ["O", 0.8646, 0.1391, 0.903], ["O", 0.2316, 0.8027, 0.6047], ["O", 0.4833, 0.1827, 0.6738], ["N", 0.4579, 0.4502, 0.5075], ["Al", 0.705, 0.1928, 0.888], ["O", 0.3586, 0.8629, 0.4735], ["Al", 0.7905, 0.3751, 0.8216], ["N", 0.3982, 0.9022, 0.9672], ["O", 0.4379, 0.6347, 0.7906], ["O", 0.1021, 0.1155, 0.4773], ["O", 0.6499, 0.4004, 0.6752], ["O", 0.6149, 0.6085, 0.4851], ["O", 0.054, 0.3337, 0.7282], ["O", 0.0586, 0.2153, 0.6337], ["Al", 0.3338, 0.8393, 0.6501], ["O", 0.4805, 0.8066, 0.7302], ["O", 0.2509, 0.3114, 0.7825], ["O", 0.8245, 0.5447, 0.9466], ["O", 0.3378, 0.1136, 0.8952], ["O", 0.1537, 0.5066, 0.6595], ["O", 0.009, 0.6738, 0.59], ["O", 0.218, 0.0969, 0.9736], ["N", 0.0105, 0.5994, 0.7398], ["O", 0.4219, 0.2445, 0.5758], ["Hf", 0.4016, 0.2403, 0.7338], ["Al", 0.8716, 0.014, 0.7294], ["O", 0.9212, 0.6547, 0.8283], ["N", 0.478, 0.9912, 0.5274], ["O", 0.5886, 0.6066, 0.7178], ["Al", 0.664, 0.7196, 0.9205], ["O", 0.1706, 0.5523, 0.8234], ["O", 0.5828, 0.8374, 0.892], ["Al", 0.1685, 0.8053, 0.8678], ["O", 0.9025, 0.9858, 0.4975], ["Hf", 0.0447, 0.9821, 0.8124], ["Hf", 0.2711, 0.1797, 0.836], ["Hf", 0.5353, 0.7421, 0.8311], ["O", 0.1171, 0.7977, 0.8093], ["O", 0.1105, 0.6628, 0.896], ["Hf", 0.1144, 0.5757, 0.5505], ["Hf", 0.1688, 0.3146, 0.6719], ["Al", 0.9384, 0.4464, 0.7259], ["O", 0.7098, 0.1783, 0.4984], ["O", 0.7996, 0.6501, 0.685], ["O", 0.676, 0.1851, 0.6279], ["O", 0.9975, 0.9038, 0.5728], ["Al", 0.4275, 0.6491, 0.7229], ["Al", 0.3482, 0.3663, 0.5409], ["Hf", 0.6738, 0.7781, 0.7239], ["Al", 0.3991, 0.0804, 0.5709], ["O", 0.0501, 0.2762, 0.95], ["O", 0.4711, 0.7057, 0.5603], ["Al", 0.1056, 0.2037, 0.7596], ["O", 0.7528, 0.9565, 0.5629], ["O", 0.7985, 0.7446, 0.5111], ["Hf", 0.0728, 0.075, 0.5861], ["Al", 0.1458, 0.0185, 0.6971], ["N", 0.3334, 0.7826, 0.8751], ["Al", 0.0714, 0.8079, 0.6162], ["N", 0.6882, 0.7554, 0.7922], ["O", 0.6245, 0.1336, 0.9815], ["O", 0.808, 0.3993, 0.5901], ["N", 0.2286, 0.1659, 0.7121], ["N", 0.2219, 0.7177, 0.5162], ["O", 0.2477, 0.2808, 0.5092], ["Al", 0.5678, 0.4526, 0.8697], ["Hf", 0.3188, 0.4878, 0.7954], ["O", 0.8871, 0.4132, 0.6699], ["Hf", 0.8565, 0.248, 0.6327], ["O", 0.6389, 0.3365, 0.8998], ["O", 0.2677, 0.9044, 0.7014], ["O", 0.4405, 0.199, 0.8063], ["Al", 0.5384, 0.5627, 0.5403], ["O", 0.6047, 0.7332, 0.9755], ["N", 0.8703, 0.3678, 0.4856], ["N", 0.3527, 0.3702, 0.6614], ["O", 0.1925, 0.3016, 0.8816], ["O", 0.7428, 0.2187, 0.8284], ["O", 0.6131, 0.2475, 0.7464], ["Hf", 0.0005, 0.2589, 0.88], ["Al", 0.9126, 0.3445, 0.5455], ["Hf", 0.9042, 0.938, 0.9071], ["O", 0.8598, 0.8513, 0.7229], ["O", 0.4846, 0.0589, 0.7415], ["O", 0.3949, 0.6517, 0.9493], ["O", 0.2711, 0.6025, 0.737], ["N", 0.0694, 0.1732, 0.8222], ["O", 0.069, 0.7473, 0.674], ["Al", 0.8742, 0.8622, 0.5376], ["O", 0.9775, 0.8168, 0.9559], ["Al", 0.3063, 0.5181, 0.636], ["O", 0.6462, 0.7388, 0.6245], ["Hf", 0.6313, 0.437, 0.7454], ["Hf", 0.372, 0.9345, 0.7605], ["Al", 0.5087, 0.6576, 0.6174], ["Hf", 0.6188, 0.913, 0.6096], ["Hf", 0.3413, 0.8401, 0.5475], ["O", 0.4269, 0.2802, 0.9653], ["O", 0.6412, 0.4467, 0.8156], ["O", 0.1203, 0.632, 0.9889], ["Hf", 0.436, 0.9456, 0.8961], ["Al", 0.8018, 0.0908, 0.5328], ["O", 0.5938, 0.0794, 0.8735], ["N", 0.0318, 0.04, 0.744], ["O", 0.2413, 0.0421, 0.5632], ["O", 0.0494, 0.4091, 0.561], ["Al", 0.0601, 0.6463, 0.797], ["O", 0.655, 0.9367, 0.6751], ["O", 0.25, 0.0117, 0.8046], ["N", 0.8783, 0.9332, 0.8378], ["O", 0.2481, 0.4586, 0.9524], ["Al", 0.8164, 0.7817, 0.8296], ["O", 0.0302, 0.5678, 0.4913]]}, "structure_after_r2scan": {"lattice_angstrom": [[10.88, 0.0, 0.0], [0.0, 10.88, 0.0], [0.0, 0.0, 29.675]], "sites_fractional": [["Si", 0.0039, 0.0281, 0.4541], ["Si", 0.2127, 0.2268, 0.4595], ["Si", 0.9672, 0.4775, 0.4564], ["Si", 0.2563, 0.7532, 0.4601], ["Si", 0.4651, 0.9799, 0.4665], ["Si", 0.7725, 0.272, 0.4589], ["Si", 0.515, 0.509, 0.4574], ["Si", 0.7307, 0.7169, 0.4629], ["Si", 0.1158, 0.3724, 0.4129], ["Si", 0.3658, 0.1213, 0.4168], ["Si", 0.1144, 0.869, 0.4159], ["Si", 0.3722, 0.6214, 0.413], ["Si", 0.6255, 0.3715, 0.4131], ["Si", 0.8714, 0.1358, 0.408], ["Si", 0.6217, 0.8757, 0.4213], ["Si", 0.8602, 0.6156, 0.411], ["Si", 0.0012, 0.2519, 0.3637], ["Si", 0.2447, 0.9952, 0.3684], ["Si", 0.9931, 0.7454, 0.368], ["Si", 0.2474, 0.4957, 0.3675], ["Si", 0.4946, 0.2449, 0.3689], ["Si", 0.7453, 0.9961, 0.3689], ["Si", 0.5009, 0.7516, 0.3689], ["Si", 0.7427, 0.494, 0.3643], ["Si", 0.125, 0.125, 0.3208], ["Si", 0.375, 0.375, 0.3208], ["Si", 0.125, 0.625, 0.3208], ["Si", 0.375, 0.875, 0.3208], ["Si", 0.625, 0.125, 0.3208], ["Si", 0.875, 0.375, 0.3208], ["Si", 0.625, 0.625, 0.3208], ["Si", 0.875, 0.875, 0.3208], ["Si", 0.0, 0.0, 0.275], ["Si", 0.25, 0.25, 0.275], ["Si", 0.0, 0.5, 0.275], ["Si", 0.25, 0.75, 0.275], ["Si", 0.5, 0.0, 0.275], ["Si", 0.75, 0.25, 0.275], ["Si", 0.5, 0.5, 0.275], ["Si", 0.75, 0.75, 0.275], ["Si", 0.125, 0.375, 0.2291], ["Si", 0.375, 0.125, 0.2291], ["Si", 0.125, 0.875, 0.2291], ["Si", 0.375, 0.625, 0.2291], ["Si", 0.625, 0.375, 0.2291], ["Si", 0.875, 0.125, 0.2291], ["Si", 0.625, 0.875, 0.2291], ["Si", 0.875, 0.625, 0.2291], ["Si", 0.0, 0.25, 0.1833], ["Si", 0.25, 0.0, 0.1833], ["Si", 0.0, 0.75, 0.1833], ["Si", 0.25, 0.5, 0.1833], ["Si", 0.5, 0.25, 0.1833], ["Si", 0.75, 0.0, 0.1833], ["Si", 0.5, 0.75, 0.1833], ["Si", 0.75, 0.5, 0.1833], ["Si", 0.125, 0.125, 0.1375], ["Si", 0.375, 0.375, 0.1375], ["Si", 0.125, 0.625, 0.1375], ["Si", 0.375, 0.875, 0.1375], ["Si", 0.625, 0.125, 0.1375], ["Si", 0.875, 0.375, 0.1375], ["Si", 0.625, 0.625, 0.1375], ["Si", 0.875, 0.875, 0.1375], ["Si", 0.002, 0.0042, 0.0878], ["Si", 0.254, 0.2458, 0.0912], ["Si", 0.0021, 0.5013, 0.0934], ["Si", 0.2487, 0.7512, 0.0922], ["Si", 0.5066, 0.9889, 0.093], ["Si", 0.7506, 0.2544, 0.0892], ["Si", 0.5041, 0.5018, 0.0879], ["Si", 0.7544, 0.7442, 0.0903], ["Si", 0.1243, 0.376, 0.0475], ["Si", 0.393, 0.1209, 0.05], ["Si", 0.1385, 0.8813, 0.0435], ["Si", 0.3742, 0.6337, 0.0449], ["Si", 0.6392, 0.3862, 0.0385], ["Si", 0.8787, 0.1377, 0.0404], ["Si", 0.6438, 0.8802, 0.0452], ["Si", 0.8878, 0.6281, 0.0452], ["Si", 0.9705, 0.3056, 0.9977], ["Si", 0.292, 0.9872, 0.0002], ["Si", 0.0271, 0.742, 0.9991], ["Si", 0.2237, 0.522, 0.002], ["Si", 0.526, 0.2309, 0.0019], ["Si", 0.7307, 0.0292, 0.9969], ["Si", 0.452, 0.7512, 0.983], ["Si", 0.8082, 0.4818, 0.995], ["Hf", 0.5135, 0.3279, 0.631], ["N", 0.9097, 0.1818, 0.5682], ["O", 0.7779, 0.9563, 0.9534], ["O", 0.495, 0.9209, 0.8189], ["O", 0.0896, 0.9797, 0.6453], ["O", 0.8256, 0.4177, 0.7651], ["N", 0.5838, 0.5169, 0.6019], ["O", 0.0939, 0.9381, 0.8841], ["Al", 0.1518, 0.6244, 0.7013], ["O", 0.7341, 0.0388, 0.7588], ["Hf", 0.9353, 0.5988, 0.8948], ["Hf", 0.2602, 0.2469, 0.9434], ["N", 0.4432, 0.9512, 0.6114], ["Hf", 0.2985, 0.5925, 0.8995], ["O", 0.2908, 0.4954, 0.5748], ["Hf", 0.7529, 0.5165, 0.6399], ["O", 0.4055, 0.4729, 0.8607], ["O", 0.8441, 0.1373, 0.6903], ["N", 0.3896, 0.675, 0.6559], ["N", 0.9137, 0.422, 0.8671], ["O", 0.8097, 0.7504, 0.8909], ["O", 0.4517, 0.4189, 0.747], ["Hf", 0.6534, 0.1231, 0.6994], ["Hf", 0.6124, 0.103, 0.8068], ["O", 0.6059, 0.606, 0.8835], ["Al", 0.9413, 0.7246, 0.7046], ["O", 0.8715, 0.1391, 0.9031], ["O", 0.2401, 0.8175, 0.6026], ["O", 0.492, 0.195, 0.6771], ["N", 0.4714, 0.4549, 0.5079], ["Al", 0.7122, 0.1922, 0.8899], ["O", 0.3689, 0.8576, 0.47], ["Al", 0.7956, 0.3797, 0.8236], ["N", 0.3948, 0.897, 0.9681], ["O", 0.45, 0.6347, 0.7898], ["O", 0.1089, 0.1213, 0.4755], ["O", 0.6647, 0.3828, 0.6752], ["O", 0.622, 0.6149, 0.4833], ["O", 0.0644, 0.342, 0.7303], ["O", 0.0544, 0.221, 0.6361], ["Al", 0.3425, 0.8498, 0.6485], ["O", 0.4887, 0.8047, 0.729], ["O", 0.2597, 0.3107, 0.7838], ["O", 0.7961, 0.5667, 0.9467], ["O", 0.3419, 0.1081, 0.8961], ["O", 0.1598, 0.5139, 0.6592], ["O", 0.022, 0.6773, 0.5892], ["O", 0.2124, 0.0902, 0.972], ["N", 0.0177, 0.6051, 0.7398], ["O", 0.4344, 0.2524, 0.5747], ["Hf", 0.4061, 0.2376, 0.7382], ["Al", 0.8788, 0.0182, 0.7309], ["O", 0.9296, 0.657, 0.8295], ["N", 0.4658, 0.0008, 0.5231], ["O", 0.5949, 0.6004, 0.7135], ["Al", 0.6731, 0.7078, 0.9255], ["O", 0.1793, 0.5522, 0.8218], ["O", 0.5845, 0.8284, 0.8967], ["Al", 0.1744, 0.8032, 0.8676], ["O", 0.9096, 0.9925, 0.4975], ["Hf", 0.0527, 0.9849, 0.812], ["Hf", 0.2775, 0.1794, 0.838], ["Hf", 0.5456, 0.7362, 0.8333], ["O", 0.1247, 0.799, 0.8087], ["O", 0.1165, 0.6606, 0.8945], ["Hf", 0.1211, 0.5789, 0.5483], ["Hf", 0.1715, 0.3215, 0.6716], ["Al", 0.9457, 0.4509, 0.7274], ["O", 0.7139, 0.1831, 0.498], ["O", 0.8082, 0.6528, 0.6846], ["O", 0.6824, 0.1504, 0.6271], ["O", 0.9991, 0.9077, 0.5736], ["Al", 0.4355, 0.6496, 0.7199], ["Al", 0.3572, 0.3719, 0.5395], ["Hf", 0.6802, 0.7776, 0.7214], ["Al", 0.4008, 0.0893, 0.5693], ["O", 0.0502, 0.2785, 0.9502], ["O", 0.485, 0.7092, 0.5594], ["Al", 0.1147, 0.2092, 0.7605], ["O", 0.7535, 0.9591, 0.5607], ["O", 0.808, 0.7505, 0.5082], ["Hf", 0.0726, 0.0803, 0.5882], ["Al", 0.155, 0.0235, 0.6976], ["N", 0.3391, 0.7786, 0.8742], ["Al", 0.0802, 0.813, 0.6155], ["N", 0.6932, 0.7528, 0.7907], ["O", 0.6274, 0.132, 0.9797], ["O", 0.814, 0.3991, 0.5915], ["N", 0.2342, 0.1741, 0.7112], ["N", 0.232, 0.7203, 0.515], ["O", 0.2606, 0.2912, 0.5048], ["Al", 0.5725, 0.4502, 0.8713], ["Hf", 0.3286, 0.4909, 0.7947], ["O", 0.8969, 0.4153, 0.6715], ["Hf", 0.8586, 0.2475, 0.6337], ["O", 0.6436, 0.3345, 0.9014], ["O", 0.2792, 0.9117, 0.7011], ["O", 0.4476, 0.1984, 0.8092], ["Al", 0.5515, 0.5658, 0.5413], ["O", 0.6053, 0.7447, 0.9812], ["N", 0.8745, 0.3721, 0.4851], ["N", 0.3541, 0.3784, 0.6572], ["O", 0.1972, 0.2999, 0.8832], ["O", 0.7502, 0.2228, 0.8305], ["O", 0.6176, 0.25, 0.7509], ["Hf", 0.0041, 0.2636, 0.8808], ["Al", 0.9173, 0.3474, 0.5457], ["Hf", 0.9091, 0.935, 0.9057], ["O", 0.8642, 0.8563, 0.7218], ["O", 0.4902, 0.0586, 0.7439], ["O", 0.4089, 0.6459, 0.947], ["O", 0.2811, 0.6053, 0.7357], ["N", 0.0752, 0.1761, 0.8229], ["O", 0.0766, 0.7518, 0.6735], ["Al", 0.8774, 0.8681, 0.5371], ["O", 0.9742, 0.7924, 0.9513], ["Al", 0.3098, 0.5285, 0.6335], ["O", 0.6505, 0.7658, 0.6273], ["Hf", 0.6374, 0.4359, 0.7467], ["Hf", 0.3826, 0.9286, 0.7621], ["Al", 0.524, 0.6723, 0.6177], ["Hf", 0.6297, 0.9458, 0.6141], ["Hf", 0.3566, 0.8386, 0.5456], ["O", 0.4295, 0.2771, 0.9638], ["O", 0.6444, 0.4467, 0.8166], ["O", 0.1215, 0.6267, 0.9867], ["Hf", 0.4411, 0.9389, 0.8972], ["Al", 0.8049, 0.0948, 0.5323], ["O", 0.6049, 0.0756, 0.875], ["N", 0.0405, 0.0434, 0.7444], ["O", 0.2398, 0.0782, 0.5679], ["O", 0.0555, 0.4116, 0.5592], ["Al", 0.0671, 0.6475, 0.7975], ["O", 0.6552, 0.9446, 0.6818], ["O", 0.258, 0.0157, 0.8031], ["N", 0.8854, 0.9341, 0.8364], ["O", 0.253, 0.4581, 0.9521], ["Al", 0.8217, 0.7826, 0.8282], ["O", 0.0355, 0.5732, 0.4896]]}, "definitions": "The barrier for holes is the channel's valence edge less the insulator's, and that for electrons is the insulator's conduction edge less the channel's. By our own rule, the glass's valence edge passes over one filled level for every 20 anions, which in oxides usually puts it 0.2 to 0.7 eV under the highest, and with nitrogen can put it further. Its conduction edge passes over up to as many empty levels that are spread over fewer than ten atoms.", "run_times": ["r²SCAN and HSE06 on the channel's crystal in our DFT code (8 atoms): 26 s on 16 vCPUs (Intel Xeon).", "melt, quench and vibrations of the glass with PET-MAD, 6 runs (114 atoms): 3,104 to 4,281 s each on 4 vCPUs (AMD EPYC).", "r²SCAN relaxation of the glass in our DFT code, 6 runs (114 atoms): 205 to 747 s each on 16 vCPUs (Intel Xeon).", "levels of the glass in our DFT code, once with HSE06 and twice with dielectric-dependent PBE0, 6 runs (114 atoms): 409 to 640 s each on 16 vCPUs (AMD EPYC).", "melt and quench of the insulator on the channel with PET-MAD, 10 runs (227 atoms): 596 to 2,962 s each on 16 vCPUs (AMD EPYC, Intel Xeon).", "r²SCAN relaxation of the stack in our DFT code, 10 runs (227 atoms): 126 to 429 s each on 16 vCPUs (AMD EPYC, Intel Xeon)."]}